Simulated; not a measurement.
{"formula": "Pt2RhSb", "space_group": "P4/mmm", "property": "relaxed structure and formation energy", "method": {"name": "r²SCAN", "program": "our DFT code", "known_error": "On compounds other than oxides and halides in our tests, it missed measured formation enthalpies by 0.06 eV per atom and volumes by 1.6% on average. Its competing phases and elements may have used any of our builds. Put on one zero, their energies agreed within 0.13 meV per atom in nine of ten, but about one magnetic run in fifty ended in another state."}, "notes": ["A learned potential took the relaxation's first steps, and DFT finished it. No distortion of lower symmetry was looked for, except any that an order of spins or orbitals brings, so the crystal may be unstable against one.", "The values with spin–orbit coupling rest on a further run, with no atom moved. All the others leave it out. In our tests on six compounds, our DFT code and VASP differed by 0.01 eV per atom on average in the coupling's effect on the formation energy.", "The hull is built from a list of measured and predicted phases of these elements, in the same method. Most of those were relaxed by a learned potential and then loosely by DFT, which in a few left the potential's cell as it was.", "In our tests the cohesive energies of 22 transition metals missed by 0.4 eV per atom on average, and a compound carries its elements' errors in proportion.", "The states at the Fermi level are averaged over about 0.1 eV.", "The formation energy is relative to fcc Pt, fcc Rh and rhombohedral Sb.", "Our list of phases has no other structure of this formula, so none was compared."], "values": {"formation_energy_eV_per_atom": -0.216, "energy_above_hull_meV_per_atom": 63, "cohesive_energy_eV_per_atom": 5.05, "band_gap_eV": 0.0, "states_at_fermi_level_per_eV_per_atom": 0.49, "unenhanced_sommerfeld_coefficient_mJ_per_K2_per_mol_of_atoms": 1.16, "density_g_per_cm3": 15.9, "volume_Å3_per_atom": 16.06, "magnetic_order": "none", "formation_energy_with_spin_orbit_eV_per_atom": -0.19, "band_gap_with_spin_orbit_eV": 0.0, "states_at_fermi_level_with_spin_orbit_per_eV_per_atom": 0.55, "dimensions_of_bonding": 3, "is_polar": false, "nearest_neighbours_Å": {"Pt–Pt": 2.79, "Rh–Sb": 2.79}, "neighbours": {"Pt": "4 Pt at 2.79 Å, 4 Rh at 2.85 Å and 4 Sb at 2.85 Å [cuboctahedron]", "Rh": "4 Sb at 2.79 Å and 8 Pt at 2.85 Å [cuboctahedron]", "Sb": "4 Rh at 2.79 Å and 8 Pt at 2.85 Å [cuboctahedron]"}, "shortest_distances_of_other_pairs_Å": {"Rh–Rh": 3.95, "Sb–Sb": 3.95}, "lowest_mixture_of_other_formulas": [{"formula": "Pt5Sb2", "space_group": "Cmcm", "share_of_atoms": 0.438, "formation_energy_eV_per_atom": -0.302, "structure_is_by_analogy": true}, {"formula": "Rh3Sb2", "space_group": "Cmcm", "share_of_atoms": 0.312, "formation_energy_eV_per_atom": -0.449, "structure_is_from": "our own calculations"}, {"formula": "RhPt3", "space_group": "I4/mmm", "share_of_atoms": 0.25, "formation_energy_eV_per_atom": -0.025, "structure_is_from": "the Materials Project"}], "energy_above_that_mixture_meV_per_atom": 63}, "structure": {"cell": {"a": 3.949, "c": 4.118}, "sites": [["Pt", "2e", 0, 0.5, 0.5], ["Rh", "1a", 0, 0, 0], ["Sb", "1c", 0.5, 0.5, 0]], "relaxed_in": "r²SCAN", "before_relaxation": {"source": "a calculated one from the Alexandria database", "space_group": "P4/mmm", "cell": {"a": 3.976, "c": 4.167}, "sites": [["Pt", "2e", 0, 0.5, 0.5], ["Rh", "1a", 0, 0, 0], ["Sb", "1c", 0.5, 0.5, 0]]}}, "notes_on_the_results": {"notes": ["No lower state came from starting with parallel or opposed spins."]}, "run_times": {"relaxation_and_ground_state": ["The learned potential PET-MAD, first guess at the structure, which DFT may not use (4 atoms): 13 s on 4 vCPUs (AMD EPYC).", "Our DFT code, r²SCAN single point, 11 runs: from 5 s (4 atoms, 490 k-points, light settings) to 16 s (8 atoms, 250 k-points, spin-polarised, light settings) on 4 vCPUs (AMD EPYC), summing to 1.8 min.", "Our DFT code, r²SCAN relaxation (4 atoms, 588 k-points, 5 steps): 11 s on 4 vCPUs (AMD EPYC).", "Our DFT code, r²SCAN relaxation (4 atoms, 3,168 k-points, 5 steps): 13 s on 16 vCPUs (AMD EPYC).", "Our DFT code, r²SCAN single point with band energies (4 atoms, 686 k-points, bands at 292 k-points): 16 s on 4 vCPUs (AMD EPYC).", "Our DFT code, r²SCAN single point with density of states (4 atoms, 2,662 k-points): 20 s on 4 vCPUs (AMD EPYC).", "Our DFT code, r²SCAN+SOC single point with density of states (4 atoms, 2,662 k-points): 24 s on 16 vCPUs (AMD EPYC).", "Together these used 21 vCPU-minutes."]}}